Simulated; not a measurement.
{"formula": "Na6HfO5", "space_group": "I4mm", "property": "band gap", "method": {"name": "HSE06, without phonons or spin–orbit coupling, but for the values that name the coupling", "program": "dft", "known_error": "In our tests on crystals other than halides to which it gave 4 to 6 eV, HSE06 missed 14 measured band gaps by 0.4 eV on average, nearly always too narrow, and 28 edges of absorption by as much, either way."}, "notes": ["The change that spin–orbit coupling makes to the gap is from HSE06 made self-consistent with it."], "structure": {"cell": {"a": 7.625, "c": 5.421}, "sites": [["Na", "4b", 0, 0.5, 0], ["Na", "8c", 0.1989, 0.1989, 0.1044], ["Hf", "2a", 0, 0, 0.6576], ["O", "2a", 0, 0, 0.2946], ["O", "8d", 0.2633, 0, 0.7598]], "relaxed_in": "r²SCAN", "starting_structure": "a calculated one, made by putting other elements into a structure from the Materials Project or the Crystallography Open Database and relaxing it with the learned potential PET-OMat"}, "values": {"band_gap_eV": 4.05, "gap_type": "direct", "valence_top_at": "Γ", "conduction_bottom_at": "Γ", "least_direct_gap_eV": 4.05, "band_gap_with_spin_orbit_eV": 4.05, "least_direct_gap_with_spin_orbit_eV": 4.05}, "ground_state": {"method": "r²SCAN", "program": "dft", "energy_above_hull_meV_per_atom": 15, "band_gap_eV": 3.13, "band_gap_with_spin_orbit_eV": 3.13, "magnetic_order": "none"}, "run_times": {"this_property": ["HSE06 single point with band energies (12 atoms, 45 k-points, bands at 4 k-points): 15 s on 16 vCPUs (AMD EPYC).", "HSE06 single point (12 atoms, 3×3×3 k-mesh): 14 s on 16 vCPUs (Intel Xeon).", "HSE06+SOC single point (12 atoms, 3×3×3 k-mesh): 1.7 min on 16 vCPUs (Intel Xeon).", "Together these used 35 vCPU-minutes."]}}